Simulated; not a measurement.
{"formula": "ScMgIr4", "space_group": "F-43m", "property": "electric field gradients and quadrupole couplings", "method": {"name": "r²SCAN", "program": "dft", "known_error": "These runs use's own PAW data, which differ from the ground state's."}, "notes": ["The gradients are for atoms at rest. Vzz is the tensor's principal value of largest size. A coupling is the size of eQVzz/h, for the isotope's tabulated quadrupole moment Q (Stone, IAEA, INDC(NDS)-0833, 2021).", "Spin–orbit coupling is left out, which can move the gradients at and beside Ir. In our tests it moved some heavy elements' by next to nothing, and Bi's in Bi₂Se₃ by over half."], "values": {"sites": {"Sc": {"Vzz_1e21_V_per_m2": 0.0}, "Mg": {"Vzz_1e21_V_per_m2": 0.0}, "Ir": {"Vzz_1e21_V_per_m2": -20.7, "asymmetry": 0.0, "Vzz_axis": "along ⟨111⟩", "isotope": "191Ir", "quadrupole_coupling_size_MHz": 409, "highest_NQR_line_MHz": 205}}}, "structure": {"cell": {"a": 7.336}, "sites": [["Sc", "4a", 0, 0, 0], ["Mg", "4c", 0.25, 0.25, 0.25], ["Ir", "16e", 0.6248, 0.6248, 0.6248]], "relaxed_in": "r²SCAN", "starting_structure": "a calculated one from the Alexandria database"}, "ground_state": {"method": "r²SCAN", "program": "dft", "energy_above_hull_meV_per_atom": 56, "magnetic_order": "none"}, "notes_on_the_results": {"notes": ["Among the atoms of Ir, Vzz lies along 4 different directions.", "By Löwdin's projections in the DFT code, Ir's d orbitals hold 8.07 electrons, and dxy + dx²−y² − (dxz + dyz)/2 − dz² is +0.34, with z along the axis of Vzz. These counts move charge from anions to cations, so they compare only between sites with like neighbours, and to about 0.03 electron. A positive imbalance makes Vzz more positive, but uneven p orbitals, which aren't counted, often outweigh it.", "The gradient at Ir is less sure than the known error says."]}, "run_times": {"this_property": ["r²SCAN single point with electric field gradients (6 atoms, 16×16×16 k-mesh): 39 s on 4 vCPUs (Intel Xeon).", "r²SCAN single point with electric field gradients on a coarser k-mesh as a check (6 atoms, 12×12×12 k-mesh): 27 s on 4 vCPUs (Intel Xeon).", "r²SCAN single point (6 atoms, 1,024 k-points): 12 s on 4 vCPUs (Intel Xeon).", "Together these used 5.2 vCPU-minutes."]}}